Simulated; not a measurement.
{"formula": "Mg2TaPd9", "space_group": "P4/mmm", "property": "plasma frequency and Fermi velocity", "method": {"name": "r²SCAN", "program": "The DFT code and BoltzTraP2 26.3.1", "known_error": "In our tests on 28 metals, its plasma frequencies missed the measured ones by 13% in the median and were mostly too high, most of all in the magnets Fe and FeSn, at 1.7 and 2.6 times the measured."}, "notes": ["BoltzTraP2 interpolated the bands from 1800 irreducible k-points. The sums over the Fermi surface are at 300 K, without spin–orbit coupling. The plasma frequency is Drude's, unscreened. All electrons are taken to have one mean free path λ, which isn't calculated. Correlations that make electrons heavier are left out."], "structure": {"cell": {"a": 3.929, "c": 11.831}, "sites": [["Mg", "2g", 0, 0, 0.3362], ["Ta", "1a", 0, 0, 0], ["Pd", "1c", 0.5, 0.5, 0], ["Pd", "2e", 0, 0.5, 0.5], ["Pd", "2h", 0.5, 0.5, 0.3292], ["Pd", "4i", 0, 0.5, 0.1608]], "relaxed_in": "r²SCAN", "starting_structure": "a calculated one from the Alexandria database"}, "values": {"plasma_frequency_eV": 3.98, "rms_fermi_velocity_1e5_m_per_s": 3.93, "resistivity_times_mean_free_path_1e-16_ohm_m2": 14.4, "lowest_plasma_frequency_eV": 2.86, "highest_plasma_frequency_eV": 4.43, "resistivity_times_mean_free_path_along_best_axis_1e-16_ohm_m2": 12.4, "resistivity_times_mean_free_path_along_worst_axis_1e-16_ohm_m2": 21.2}, "ground_state": {"method": "r²SCAN", "program": "dft", "energy_above_hull_meV_per_atom": 20, "magnetic_order": "none"}, "notes_on_the_results": {"notes": ["The plasma frequency is 4.43 eV in the ab plane and 2.86 along c, with a root mean square of 3.98. On their own k-mesh, these sums have 0.60 states per eV and atom at the Fermi level.", "The resistivity times λ is 12.4 × 10⁻¹⁶ Ω m² in the ab plane and 21.2 along c, with a harmonic mean of 14.4."]}, "run_times": {"this_property": ["r²SCAN single point with band energies (12 atoms, 256 k-points, bands at 56 k-points): 15 s on 4 vCPUs (AMD EPYC).", "r²SCAN single point with band energies, 10 runs (12 atoms, 256 k-points): from 12 s (bands at 126 k-points) to 24 s (bands at 320 k-points) on 16 vCPUs (AMD EPYC), summing to 2.9 min.", "BoltzTraP2, band interpolation and Boltzmann transport, 5 runs (12 atoms, 9 bands): from 5 s (56 irreducible k-points) to 24 s (1,800 irreducible k-points) on 4 vCPUs (Intel Xeon), summing to 47 s.", "Together these used 51 vCPU-minutes."]}}